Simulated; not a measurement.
{"material": "amorphous Si₃₉Bi₃₃Pb₂₈ oxide", "nominal_atomic_percent": {"Bi": 12.92, "O": 60.86, "Pb": 10.96, "Si": 15.26}, "how_its_cells_were_made": "The learned potential PET-MAD-S 1.6 cooled 6 melts of about 98 atoms (starting temperature 3800 to 4300 K) at 83 to 95 K/ps, with its pressure corrected to DFT's, to 45% of their starting temperature, and then to 300 K in a few ps. VASP, in r²SCAN+rVV10 without spin, then relaxed each glass's atoms and volume at 0 K. Springs kept the hot anions from pairing. So fast a quench leaves more disorder than a real glass has, and the composition may really crystallise or unmix.", "cells": 6, "density": {"method": "The volume that VASP's r²SCAN+rVV10 gave after the learned potential's quench.", "known_error": "It was 4% from the measured density (root mean square) in 45 oxide glasses and dense films.", "g_per_cm3": 6.46}, "thermal_conductivity": {"method": "Calculated by the harmonic theory of Allen and Feldman, in r²SCAN+rVV10 without spin, by our plane-wave PAW DFT code. That relaxed each cell's atoms again at its volume, to 0.003 eV/Å, and found its force constants by perturbation theory, at 500 eV and Γ. They were interpolated to 4×4×4 wavevectors, with the long-ranged forces of the Born charges. A mode's diffusivity sums its couplings to the others by the heat flux, and we gave that sum's delta function a Gaussian's standard deviation of 0.96 to 1.1 meV, which is four spacings of the lower half of the modes. The modes have Bose–Einstein statistics, and the structure is frozen at every temperature. Anharmonicity, the long free paths of sound waves, any electrons' heat and a film's interfaces are left out.", "known_error": "It usually reads low, and it failed its check on films. For about 55 bulk oxide glasses at room temperature, it gave a median 0.8 of the measured value, and 0.65 to 1.1 for eight in ten. About a quarter of those were measured as diffusivities, which we multiplied by our own heat capacities. For 19 oxide and nitride films the median was 0.8 too, but that range was 0.5 to 1.6, and it predicted the changes between one laboratory's films no better than assuming none. In–Zn and In–Ga–Zn oxides read 0.45 to 0.75, and no oxide of Hf or Zr could be checked. Other temperatures are nearly unchecked, and the cold values can be much lower still, as Si₃N₄'s was at 100 K.", "numerical_tests": "In tests on three to fourteen oxide cells each, other k-points, a higher cutoff or HSE06 moved the value at 300 K by under 2%. Twice the atoms moved Al₂O₃'s by 2%, and SiO₂'s by −1 ± 8%. VASP's force constants, with our own sum, agreed within 3% in two cells.", "cautions": ["Some of these results are doubtful; see the notes after them."], "at_300_k_w_per_m_k": 0.411, "its_standard_error_over_the_cells": 0.009, "by_cell_at_300_k_w_per_m_k": {"1": 0.413, "2": 0.368, "3": 0.43, "4": 0.421, "5": 0.426, "6": 0.406}, "thermal_diffusivity_at_300_k_mm2_per_s": 0.22, "by_temperature_w_per_m_k": {"100 K": 0.246, "150 K": 0.311, "200 K": 0.355, "250 K": 0.387, "300 K": 0.411, "400 K": 0.442, "500 K": 0.461, "600 K": 0.473}, "notes_on_the_results": {"cautions": ["In cells 2, 3 and 5, some interpolated modes away from Γ are imaginary, and are left out."]}}, "minimum_thermal_conductivity": {"method": "Cahill and Pohl's formula, for comparison, with the speeds of sound from Voigt's averages of VASP's r²SCAN+rVV10 elastic constants. For those a learned potential proposed how the ions follow a strain.", "known_error": "For about 75 oxides and nitrides, the value at 300 K was a median 1.0 times the measured one, and 0.7 to 1.6 for eight in ten. Such cells' Young's moduli average about a fifth under the measured ones, so the speeds are probably a tenth low.", "longitudinal_and_transverse_speeds_km_per_s": [3.04, 1.66], "at_300_k_w_per_m_k": 0.53, "at_high_temperature_w_per_m_k": 0.55}, "thermodynamics": {"method": "Our harmonic sums over the same r²SCAN+rVV10 modes of our DFT code, at constant volume.", "known_error": "They weren't checked against measurements. They leave out anharmonicity, expansion, the glass transition and the configurational entropy.", "heat_capacity_j_per_g_k": {"100 K": 0.15, "150 K": 0.2, "200 K": 0.237, "250 K": 0.266, "300 K": 0.289, "400 K": 0.321, "500 K": 0.341, "600 K": 0.354}, "vibrational_entropy_at_300_k_j_per_k_and_mole_of_atoms": 24.3, "zero_point_energy_mev_per_atom": 70.8}, "vibrations": {"method": "Our sums over the same harmonic r²SCAN+rVV10 modes and Allen–Feldman diffusivities of our DFT code, with the cells pooled. A participation ratio is 1 where all atoms share a mode's energy equally.", "known_error": "They weren't checked against measurements. In four cells of various glasses, VASP's wavenumbers agreed within about 5 cm⁻¹ (root mean square). So small a cell describes the lowest band poorly, and overstates a localised mode's participation ratio.", "columns": ["per cent of the modes", "their mean diffusivity in mm²/s", "per cent of the conductivity at 300 K", "their mean participation ratio at Γ", "per cent of the infrared intensity at Γ, by the Born charges of every cell"], "by_wavenumber_per_cm": {"0 to 100": [20.4, 0.288, 35.9, 0.21, 2.0], "100 to 200": [17.0, 0.215, 21.6, 0.34, 9.9], "200 to 300": [12.3, 0.233, 15.8, 0.3, 8.1], "300 to 400": [10.8, 0.193, 10.2, 0.26, 6.8], "400 to 500": [11.2, 0.185, 8.7, 0.29, 13.3], "500 to 600": [7.4, 0.169, 4.6, 0.22, 7.4], "600 to 700": [2.4, 0.031, 0.2, 0.1, 2.1], "700 to 800": [1.6, 0.015, 0.1, 0.07, 1.6], "800 to 900": [5.9, 0.078, 0.8, 0.11, 17.2], "900 to 1000": [7.9, 0.166, 1.8, 0.15, 24.5], "1000 to 1100": [2.7, 0.129, 0.4, 0.08, 6.5], "1100 to 1200": [0.3, 0.055, 0.0, 0.02, 0.6]}}, "dielectric_response": {"method": "Perturbation theory in r²SCAN+rVV10 by our DFT code, on a shifted 2×2×2 mesh, with the ions' part from the harmonic modes at Γ. One soft mode can dominate that part in a cell, so these are medians over every cell.", "known_error": "These weren't themselves checked against measurements. In 356 oxide cells both constants were a median 2% above those of a method in VASP, whose static constant erred by about 25% against measured oxides. That one was 1.6 to 1.8 times too high for five of nine films with much La or Zr, and only 0.4 to 0.6 of the four highest measured constants, those of Nb₂O₅, SrTa₂O₆, LaLuO₃ and a bismuth borate.", "electronic_dielectric_constant": 3.89, "static_dielectric_constant": 17.3, "mean_born_charges_e": {"Bi": 3.82, "O": -2.18, "Pb": 2.92, "Si": 3.36}}, "run_times": ["r²SCAN+rVV10 relaxation, perturbation theory with a field and Allen–Feldman sums in our DFT code, 6 runs (95 to 102 atoms): 452 to 856 s each on 16 vCPUs (AMD EPYC)."]}